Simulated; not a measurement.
{"material": "Au₅Sn with Cu on 2 of 20 Au sites", "family": "alloyed compounds of solder joints and wire bonds", "design": {"compound": "Au5Sn", "pad_additive": "Cu", "pad_percent": 10, "solder_additive": "none", "solder_percent": 10}, "formula": "Au9CuSn2", "started_from": "a measured structure of the plain compound (Osada et al., Transactions of the Japan Institute of Metals, 1974; Crystallography Open Database 1510571)", "space_group_of_that_start": "R32", "method": "r²SCAN, at 0 K, with the cell and atoms relaxed and without spin–orbit coupling", "check_against_measurements": {"summary": "For plain compounds the change of volume passed its check against diffraction, where differences between two missed by 1.6 percentage points (root mean square, 106 crystals), or 2.1 for those of Fe and Co (19). So did an additive's effect on it in alloys without Fe or Co, missing by 0.8 in 10 series. The heat was compared with calorimetry on 52 crystals, and on 11 additions, whose effects it missed by 3.7 kJ for each mole of atoms, against a bar of 2.5, and the energy above rivals is unchecked.", "properties": {"change of volume": {"bar": "missed, with an error in an additive's effect of 1.01 percentage points in alloys with Fe or Co, the only ones that missed, against a bar of 1 and 1.7 for predicting no change", "least_change_taken_as_resolved": "2.2 percentage points"}, "heat of reaction": {"bar": "missed, with an error in a change of 11 kJ for each mole of atoms, against a bar of 8 and 27 for predicting no change", "least_change_taken_as_resolved": "11.1 kJ/mol of atoms"}}}, "warnings": "The compound is in the lowest of the ordered structures that were tried, which isn't always the one that is known, and it may form only when hot or under pressure. Most measured compounds of Cu, Ni, Fe and Co give out more heat than is calculated, so a positive heat needn't mean that one doesn't form. The rivals are the elements and a list of binary compounds, calculated in the same way, with no solid solutions or ternary compounds. Phonons aren't tested.", "volume_change_on_forming_from_the_solid_elements_percent": -4.08, "heat_of_formation_kJ_per_mole_of_atoms": -2.55, "energy_above_its_rivals_kJ_per_mole_of_atoms": 4.53, "rivals_lowest_mixture_by_shares_of_the_atoms": {"Au": 0.5, "AuSn": 0.333, "CuAu": 0.167}, "largest_move_of_an_atom_on_relaxing_angstrom": 0.21, "largest_strain_of_the_cells_shape_percent": 0.6, "passes_the_test_of_stability": true, "test_of_stability": "On relaxing, no atom moves by over 0.6 Å and the cell's shape strains by at most 12%. The crystal also lies at most 5 kJ for each mole of atoms above its rivals, or, if the compound without additives already lies above its own rivals, at most 5 kJ more than that.", "volume_cubic_angstrom_per_atom": 17.938, "density_g_per_cm3": 15.997, "structure_before_relaxing": {"cell_angstrom": [[7.6106, 0.0, 0.0], [0.7346, 7.5751, 0.0], [3.438, 3.1207, 7.5456]], "symbols": ["Au", "Au", "Au", "Au", "Au", "Sn", "Au", "Au", "Cu", "Au", "Au", "Sn", "Au", "Au", "Au", "Au", "Au", "Sn", "Cu", "Au", "Au", "Au", "Au", "Sn"], "fractional_positions": [[0.25395, 0.25395, 0.8307], [0.24605, 0.24605, 0.1693], [0.58685, 0.41315, 0.5], [0.33157, 0.66842, 0.66315], [0.58157, 0.41842, 0.83685], [0.75, 0.75, 0.5], [0.75395, 0.75395, 0.8307], [0.74605, 0.74605, 0.1693], [0.08685, 0.91315, 0.5], [0.83158, 0.16842, 0.66315], [0.08157, 0.91842, 0.83685], [0.25, 0.25, 0.5], [0.50395, 0.00395, 0.3307], [0.49605, 0.99605, 0.6693], [0.83685, 0.16315, -0.0], [0.58157, 0.41842, 0.16315], [0.83158, 0.16843, 0.33685], [0.0, 0.5, -0.0], [0.00395, 0.50395, 0.3307], [0.99605, 0.49605, 0.6693], [0.33685, 0.66315, -0.0], [0.08158, 0.91842, 0.16315], [0.33158, 0.66842, 0.33685], [0.5, 0.0, -0.0]]}, "structure_after_relaxing": {"cell_angstrom": [[7.6057, 0.0191, 0.0174], [0.7526, 7.5266, 0.02], [3.4617, 3.128, 7.5379]], "symbols": ["Au", "Au", "Au", "Au", "Au", "Sn", "Au", "Au", "Cu", "Au", "Au", "Sn", "Au", "Au", "Au", "Au", "Au", "Sn", "Cu", "Au", "Au", "Au", "Au", "Sn"], "fractional_positions": [[0.25334, 0.25274, 0.83711], [0.23098, 0.24303, 0.19172], [0.59929, 0.41662, 0.50068], [0.32466, 0.6715, 0.66156], [0.57617, 0.41756, 0.84123], [0.74776, 0.75002, 0.50003], [0.76237, 0.76151, 0.81904], [0.75529, 0.73862, 0.16985], [0.09197, 0.90818, 0.49833], [0.8578, 0.17189, 0.64179], [0.08469, 0.92008, 0.82747], [0.25604, 0.25459, 0.50064], [0.49393, 0.001, 0.33223], [0.49671, 0.99734, 0.67087], [0.83612, 0.16244, -0.00449], [0.58234, 0.42103, 0.16014], [0.83062, 0.16597, 0.33584], [0.00025, 0.49391, 0.00288], [0.00329, 0.50757, 0.3301], [0.99355, 0.50628, 0.65808], [0.3188, 0.66214, 0.01111], [0.07648, 0.91089, 0.17878], [0.32372, 0.66754, 0.33668], [0.50384, -0.00243, -0.00168]]}, "additives_sites": "One ordered arrangement, the lowest that the learned potential PET-MAD found on relaxing candidates. It also gave the starting volume.", "unused_percentage": "Where the design's additive is \"none\", nothing is added, and the percentage beside it has no effect.", "run_times": ["search of arrangements with the learned potential PET-MAD (24 atoms): 36 s on 16 vCPUs (Intel Xeon).", "r²SCAN relaxation of the cell (24 atoms): 630 s on 16 vCPUs (AMD EPYC).", "r²SCAN relaxation of the cell (24 atoms): 1,522 s on 60 vCPUs (Intel Xeon).", "r²SCAN bands in the DFT code (24 atoms): 183 s on 60 vCPUs (AMD EPYC)."]}